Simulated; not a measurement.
{"formula": "Ba4AlAs4", "space_group": "P4_2/nmc", "property": "plasma frequency and Fermi velocity", "method": {"name": "r²SCAN+rVV10", "program": "The DFT code and BoltzTraP2 26.3.1", "known_error": "In our tests on 28 metals, its plasma frequencies missed the measured ones by 13% in the median and were mostly too high, most of all in the magnets Fe and FeSn, at 1.7 and 2.6 times the measured."}, "notes": ["BoltzTraP2 interpolated the bands from 252 irreducible k-points. The sums over the Fermi surface are at 300 K, without spin–orbit coupling. The plasma frequency is Drude's, unscreened. All electrons are taken to have one mean free path λ, which isn't calculated. Correlations that make electrons heavier are left out."], "structure": {"origin_choice": 2, "cell": {"a": 9.389, "c": 6.835}, "sites": [["Ba", "8g", 0.25, 0.0188, 0.5635], ["Al", "2a", 0.75, 0.25, 0.75], ["As", "8g", 0.25, 0.5255, 0.0525]], "relaxed_in": "r²SCAN+rVV10", "starting_structure": "a calculated one from the Alexandria database"}, "values": {"plasma_frequency_eV": 1.68, "rms_fermi_velocity_1e5_m_per_s": 1.95, "resistivity_times_mean_free_path_1e-16_ohm_m2": 35.4, "lowest_plasma_frequency_eV": 1.64, "highest_plasma_frequency_eV": 1.7, "resistivity_times_mean_free_path_along_best_axis_1e-16_ohm_m2": 35.0, "resistivity_times_mean_free_path_along_worst_axis_1e-16_ohm_m2": 36.2}, "ground_state": {"method": "r²SCAN+rVV10", "program": "dft", "energy_above_hull_meV_per_atom": 72, "magnetic_order": "none"}, "notes_on_the_results": {"notes": ["The plasma frequency is 1.70 eV in the ab plane and 1.64 along c, with a root mean square of 1.68. On their own k-mesh, these sums have 0.95 states per eV and atom at the Fermi level.", "The resistivity times λ is 35.0 × 10⁻¹⁶ Ω m² in the ab plane and 36.2 along c, with a harmonic mean of 35.4."]}, "run_times": {"this_property": ["r²SCAN+rVV10 single point with band energies, 7 runs (18 atoms, 72 k-points): from 15 s (bands at 24 k-points) to 67 s (bands at 320 k-points) on 16 vCPUs (Intel Xeon), summing to 5.3 min.", "BoltzTraP2, band interpolation and Boltzmann transport, 4 runs (18 atoms, 10 bands): from 3 s (24 irreducible k-points) to 3 s (252 irreducible k-points) on 4 vCPUs (AMD EPYC), summing to 12 s.", "Together these used 86 vCPU-minutes."]}}